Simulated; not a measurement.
{"formula": "Sr3NiRhO6", "space_group": "R-3c", "property": "vacancy", "of": {"defect": "Ni vacancy", "charge": 0}, "method": {"name": "r²SCAN+U (U = 2.4 eV on Ni) supercell, relaxed in a fixed cell", "program": "dft", "known_error": ""}, "notes": ["It is in a ferrimagnetic supercell of 66 atoms that repeats every 9.6 Å.", "No start put an electron or a hole on a chosen atom, so a lower state in which one is trapped may have been missed.", "With a U, the energy of elemental Ni has a shift that is fitted to measured formation enthalpies.", "In the compound the chemical potential of Ni is at most its element's, and wherever it is lower, the vacancy costs less by as much.", "This functional tends to spread electrons and holes that may really be localised, with a distortion and a deep level, and no starting structure was made to localise a single one.", "Only the neutral defect was calculated, though in a crystal with a gap a charged one may cost less.", "The remaining notes are on the crystal's structure and ground state.", "r²SCAN+U can choose the wrong magnetic order, or give one to a crystal that really has none."], "caution": "The crystal's structure or ground state is in some doubt; see the notes after the results.", "values": {"formation_energy_with_its_atom_put_in_its_element_eV": 2.08, "the_same_with_no_atom_moved_eV": 3.44, "element_as": "Ni's fitted energy", "change_of_net_moment_muB": -4.0}, "structure": {"cell": {"a": 9.592, "c": 11.057}, "sites": [["Sr", "18e", 0.3657, 0, 0.25], ["Ni", "6a", 0, 0, 0.25], ["Rh", "6b", 0, 0, 0], ["O", "36f", 0.0259, 0.174, 0.3863]], "relaxed_in": "r²SCAN+U (U = 2.4 eV on Ni)", "starting_structure": "a calculated one from the Materials Project"}, "ground_state": {"method": "r²SCAN+U", "program": "dft", "energy_above_hull_meV_per_atom": 3, "magnetic_order": "ferrimagnetic", "kind_of_order_is_decided_in_this_method": false}, "notes_on_the_results": {"notes": ["Relaxing moves the nearest atoms: 6 O by 0.19 Å outwards.", "The crystal's gap in r²SCAN+U is 0.07 eV, and the vacancy leaves 0.3 electrons in the conduction band or near it, and 1.3 holes in the valence band or near it. Electrons or holes crowd the band of so small a cell, and an estimate of that, 0.03 eV, has been taken off the energy.", "A learned potential (PET-OMat) gave DFT its first guess, and found no other low minimum by pushing the atoms around this vacancy. Four further starting structures for DFT had a new bond between two of the vacancy's anions. Those gave no clearly lower form. Also relaxed: the same site from a starting structure with bonded anions, 2.43 eV higher (its largest move is O's 0.81 Å, its shortest new contact is O–O at 1.45 Å and its highest filled level lies about 0.1 eV above the valence band); the same site from a starting structure with bonded anions, 2.48 eV higher (its largest move is O's 0.92 Å, its shortest new contact is O–O at 1.45 Å and its highest filled level lies about 0.1 eV above the valence band).", "The remaining notes are on the crystal's structure and ground state.", "The magnetic order is undecided, since the lowest states are too close to rank with confidence.", "In its magnetic order, a distortion strains the crystal by up to 0.8% and shifts atoms by up to 0.04 Å, which is averaged out in the structure that is given.", "The crystal has moments on Rh, which has no U, and in our tests on such compounds so narrow a gap in r²SCAN+U was typically a seventh of HSE06's.", "The ground state leaves out spin–orbit coupling, which is strong on Rh, and can change or remove the moments, and with them the order and any gap."]}, "run_times": {"this_property": ["The learned potential PET-OMat, relaxations of a supercell with a vacancy (65 atoms, 1 defect position): 40 s on 16 vCPUs (AMD EPYC).", "r²SCAN+U relaxation in a fixed cell, 6 runs (18 k-points, spin-polarised): from 1.9 min (65 atoms, 6 steps) to 6.3 min (65 atoms, 14 steps) on 16 vCPUs, summing to 24 min.", "r²SCAN+U single point, 4 runs (spin-polarised): from 15 s (22 atoms, 54 k-points) to 8.6 min (65 atoms, 180 k-points) on 16 vCPUs (AMD EPYC), summing to 11 min.", "r²SCAN+U single point (66 atoms, 180 k-points, spin-polarised): 6.8 min on 32 vCPUs (AMD EPYC).", "Together these used 13 vCPU-hours.", "Its runs, timed or not, include those on the perfect crystal, but not any shared ones behind its element's energy."]}}